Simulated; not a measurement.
{"formula": "Sn2VCl6", "space_group": "P2_1/c", "property": "band gap", "method": {"name": "HSE06, without phonons or spin–orbit coupling, but for the values that name the coupling", "program": "dft", "known_error": "In our tests on 44 magnetic insulators of 3d metals, HSE06 missed the measured gap, mostly an edge of absorption, by 0.7 eV on average, and was usually too wide."}, "notes": ["HSE06's band edges were sought on its k-mesh, at points where the ground state's bands lie at or near their edges, and where its own levels pointed to a narrower gap. So a place that symmetry doesn't fix is usually taken from those bands, and is only rough.", "Excitations within a partly filled d shell can absorb light far below this gap.", "That is with the moments along c, and is only an estimate, since a magnet's band edges may be other states in the two methods.", "Coordinates of k are in the reciprocal axes of the conventional cell.", "The remaining notes are on the crystal's structure and ground state.", "r²SCAN+U+rVV10 can choose the wrong magnetic order, or give one to a crystal that really has none."], "caution": "The crystal's structure or ground state is in some doubt; see the notes after the results.", "structure": {"cell": {"a": 6.566, "b": 7.733, "c": 11.263, "beta": 124.68}, "sites": [["Sn", "4e", 0.3217, 0.1486, 0.789], ["V", "2a", 0, 0, 0], ["Cl", "4e", 0.171, 0.0308, 0.2597], ["Cl", "4e", 0.2335, 0.7237, 0.0577], ["Cl", "4e", 0.3556, 0.1673, 0.0368]], "relaxed_in": "r²SCAN+U+rVV10 (U = 1 eV on V)", "starting_structure": "a calculated one from the Alexandria database"}, "values": {"band_gap_eV": 2.91, "gap_type": "indirect", "valence_top_at": "zone-boundary point k = (0.5, 0, 0)", "conduction_bottom_at": "near k = (0.28, 0.05, 0.03)", "least_direct_gap_eV": 2.95, "least_direct_gap_at": "near k = (0.3, 0.09, 0.03)", "band_gap_with_spin_orbit_eV": 2.86, "sizes_of_the_largest_moments_within_atomic_spheres_μB": {"V": 2.47}}, "ground_state": {"method": "r²SCAN+U+rVV10", "program": "dft", "energy_above_hull_meV_per_atom": 1, "band_gap_eV": 2.21, "band_gap_with_spin_orbit_eV": 2.16, "magnetic_order": "antiferromagnetic", "kind_of_order_is_decided_in_this_method": false}, "notes_on_the_results": {"notes": ["At their nearest, the two edges' k-points lie 0.25 Å⁻¹ apart.", "The gap with spin–orbit coupling is HSE06's, less the 0.05 eV that the coupling takes from the gap in r²SCAN+U+rVV10 on this structure.", "The remaining notes are on the crystal's structure and ground state.", "The magnetic order is undecided, since the lowest states are too close to rank with confidence.", "The gap depends on the order: in r²SCAN+U+rVV10 and on the same k-points, another state, with a net moment of 3.0 μB per formula unit, has a gap that is 0.07 eV narrower."]}, "run_times": {"this_property": ["HSE06 single point with band energies (18 atoms, 16 k-points, bands at 2 k-points, spin-polarised): 39 s on 16 vCPUs (AMD EPYC)."]}}